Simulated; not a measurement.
{"formula": "LiBaLaTeO6", "space_group": "F-43m", "property": "relaxed structure and formation energy", "method": {"name": "r²SCAN", "program": "dft", "known_error": "On oxides and halides in our tests, it missed measured formation enthalpies by 0.07 eV per atom and volumes by 1% on average. Its competing phases and elements may have used any of our builds. Put on one zero, their energies agreed within 0.13 meV per atom in nine of ten, but about one magnetic run in fifty ended in another state."}, "notes": ["A learned potential took the relaxation's first steps, and DFT finished it. No distortion of lower symmetry was looked for, except any that an order of spins or orbitals brings, so the crystal may be unstable against one.", "The values with spin–orbit coupling rest on a further run, with no atom moved. All the others leave it out.", "The hull is built from a list of measured and predicted phases of these elements, in the same method. Most of those were relaxed by a learned potential and then loosely by DFT, which in a few left the potential's cell as it was.", "Our list of phases has no other structure of this formula, so none was compared.", "The relaxed crystal is itself among the listed phases, one from the Materials Project.", "The gap in r²SCAN is typically 20 to 30% too narrow, by our tests."], "structure": {"cell": {"a": 8}, "sites": [["Li", "4a", 0, 0, 0], ["Ba", "4c", 0.25, 0.25, 0.25], ["La", "4d", 0.75, 0.75, 0.75], ["Te", "4b", 0.5, 0.5, 0.5], ["O", "24f", 0.2602, 0, 0]], "relaxed_in": "r²SCAN", "before_relaxation": {"source": "a calculated one from the Materials Project", "space_group": "F-43m", "cell": {"a": 8.094}, "sites": [["Li", "4a", 0, 0, 0], ["Ba", "4c", 0.25, 0.25, 0.25], ["La", "4d", 0.75, 0.75, 0.75], ["Te", "4b", 0.5, 0.5, 0.5], ["O", "24f", 0.2599, 0, 0]]}}, "values": {"formation_energy_eV_per_atom": -2.492, "energy_above_hull_meV_per_atom": 23, "cohesive_energy_eV_per_atom": 5.18, "band_gap_eV": 3.92, "gap_is_direct": true, "least_direct_gap_eV": 3.92, "density_g_per_cm3": 6.57, "volume_Å3_per_atom": 12.8, "magnetic_order": "none", "formation_energy_with_spin_orbit_eV_per_atom": -2.485, "band_gap_with_spin_orbit_eV": 3.92, "least_direct_gap_with_spin_orbit_eV": 3.92, "dimensions_of_bonding": 3, "is_polar": false, "nearest_neighbours_Å": {"Te–O": 1.92, "Li–O": 2.08, "Ba–O": 2.83, "La–O": 2.83}, "neighbours": {"Li": "6 O at 2.08 Å [LiO₆ octahedron]", "Ba": "12 O at 2.83 Å [BaO₁₂ cuboctahedron]", "La": "12 O at 2.83 Å [LaO₁₂ cuboctahedron]", "Te": "6 O at 1.92 Å [TeO₆ octahedron]", "O": "1 Te at 1.92 Å, 1 Li at 2.08 Å, 2 Ba at 2.83 Å and 2 La at 2.83 Å"}, "shortest_distances_of_other_pairs_Å": {"Li–Ba": 3.46, "Li–La": 3.46}, "lowest_mixture_of_other_formulas": [{"formula": "BaLa2TeO7", "space_group": "P2_1/c", "share_of_atoms": 0.55, "formation_energy_eV_per_atom": -2.857, "structure_is_by_analogy": true}, {"formula": "Li2Ba5Te3O15", "space_group": "I4/m", "share_of_atoms": 0.25, "formation_energy_eV_per_atom": -2.249, "structure_is_from": "the Materials Project"}, {"formula": "Li4TeO5", "space_group": "P-1", "share_of_atoms": 0.2, "formation_energy_eV_per_atom": -1.907, "structure_is_from": "the Materials Project"}], "energy_above_that_mixture_meV_per_atom": 23}, "notes_on_the_results": {"notes": ["Through its 6 O, Li shares faces with 4 Ba and 4 La, and corners with 6 Te. Through its 12 O, Ba shares faces with 4 Li, 6 La and 4 Te, and corners with 12 Ba. Through its 12 O, La shares faces with 4 Li, 6 Ba and 4 Te, and corners with 12 La. Through its 6 O, Te shares faces with 4 Ba and 4 La, and corners with 6 Li.", "The formation energy is relative to bcc Li, bcc Ba, double hcp La, trigonal Te and O₂ molecules.", "No moments survive from a start with parallel spins.", "The band gap is direct, at Γ."]}, "run_times": {"relaxation_and_ground_state": ["The learned potential PET-MAD, first guess at the structure, which DFT may not use (10 atoms): 14 s on 4 vCPUs (AMD EPYC).", "r²SCAN single point, 3 runs (10 atoms): from 5 s (4×4×4 k-mesh) to 7 s (7×7×7 k-mesh) on 4 vCPUs (Intel Xeon), summing to 19 s.", "r²SCAN relaxation (10 atoms, 4×4×4 k-mesh, 5 steps): 11 s on 4 vCPUs (Intel Xeon 6975P-C).", "r²SCAN single point with band energies, 2 runs (10 atoms, 4×4×4 k-mesh): 8 s (bands at 32 k-points) and 8 s (bands at 2 k-points) on 4 vCPUs (Intel Xeon).", "r²SCAN+SOC single point with band energies (10 atoms, 4×4×4 k-mesh, bands at 6 k-points): 14 s on 4 vCPUs (Intel Xeon).", "Together these used 4.9 vCPU-minutes."]}}